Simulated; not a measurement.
{"formula": "Sr4Cu2O7", "space_group": "P2_1/c", "property": "Seebeck coefficient against doping and temperature", "of": {"carriers": "electrons"}, "method": {"name": "Boltzmann equation at a constant relaxation time, on HSE06's bands with spin–orbit coupling, as our own script fitted them to its levels and r²SCAN's", "program": "The DFT code and BoltzTraP2 26.3.1", "known_error": "In our only tests with gaps over 1 eV in r²SCAN, on three oxides and TiCoSb, whose gaps reach 2.2 eV, it fell short of all 14 measured coefficients, typically by a third."}, "notes": ["BoltzTraP2 interpolated the bands from 214 k-points that symmetry leaves distinct, and misses further points near the edges by about 2 meV.", "Each mass is that of one parabolic band with as many electrons and the same conductivity or Seebeck coefficient.", "The values without an axis are for grains of all orientations side by side. In so low a symmetry the axes are the conductivity's principal ones, which are found anew at each doping and temperature.", "While one sign of carrier conducts, the coefficient depends on how the relaxation time changes with energy, and not on its length. The second set of values has scattering in proportion to the density of states, which in doped crystals missed measurements by more, nearly always falling short, and sometimes had the wrong sign.", "The highest power factor is sought among the dopings of 10¹⁷ to 10²¹ per cm³ that give the coefficient the carriers' own sign, and leave the Fermi level within 0.5 eV of the gap.", "Doping only moves the Fermi level in the static crystal's bands, which is crude at 10²¹ per cm³. Phonon drag and polarons are left out, and whether the crystal can be so doped or so heated isn't calculated.", "The remaining notes are on the crystal's structure and ground state.", "In our tests on oxides and fluorides of Cu or Ag that is beyond divalent, the gap in r²SCAN was typically 45 to 65% narrower than HSE06's, which may itself be too wide."], "values": {"net_doping_per_cm3": [1e+18, 1e+19, 1e+20, 1e+21], "seebeck_coefficient_microvolt_per_K": {"300 K": [-672, -474, -276, -90], "600 K": [-736, -537, -339, -142], "900 K": [-762, -564, -365, -164]}, "seebeck_coefficient_with_scattering_by_density_of_states_microvolt_per_K": {"300 K": [-637, -438, -239, -38], "600 K": [-697, -499, -300, -99], "900 K": [-731, -532, -334, -131]}, "seebeck_coefficient_by_axis_microvolt_per_K": {"best conducting": {"300 K": [-675, -477, -279, -99], "600 K": [-742, -544, -346, -150], "900 K": [-768, -569, -371, -169]}, "second": {"300 K": [-664, -466, -268, -76], "600 K": [-721, -523, -324, -124], "900 K": [-748, -550, -351, -148]}, "third": {"300 K": [-683, -485, -286, -95], "600 K": [-747, -548, -350, -154], "900 K": [-773, -574, -376, -175]}}, "conductivity_over_relaxation_time_1e18_per_ohm_m_s": {"300 K": [0.0094, 0.094, 0.92, 6.8], "600 K": [0.0052, 0.052, 0.51, 4.1], "900 K": [0.0033, 0.033, 0.32, 2.8]}, "conductivity_over_relaxation_time_by_axis_1e18_per_ohm_m_s": {"best conducting": {"300 K": [0.013, 0.12, 1.2, 9.2], "600 K": [0.0073, 0.072, 0.71, 5.9], "900 K": [0.0047, 0.047, 0.47, 4.0]}, "second": {"300 K": [0.011, 0.11, 1.1, 7.5], "600 K": [0.0056, 0.056, 0.54, 4.2], "900 K": [0.0033, 0.033, 0.32, 2.6]}, "third": {"300 K": [0.0047, 0.047, 0.46, 3.6], "600 K": [0.0028, 0.028, 0.28, 2.3], "900 K": [0.0019, 0.019, 0.19, 1.6]}}, "fermi_level_above_the_conduction_band_bottom_eV": {"300 K": [-0.15, -0.09, -0.03, 0.05], "600 K": [-0.36, -0.24, -0.12, 0.01], "900 K": [-0.59, -0.41, -0.23, -0.04]}, "conductivity_mass_in_electron_masses": {"300 K": [3.0, 3.0, 3.1, 4.2], "600 K": [5.4, 5.4, 5.5, 6.9], "900 K": [8.5, 8.5, 8.7, 10]}, "seebeck_mass_in_electron_masses": {"300 K": [4.0, 4.0, 3.9, 3.2], "600 K": [3.3, 3.3, 3.2, 2.8], "900 K": [2.7, 2.7, 2.6, 2.3]}, "highest_power_factor_over_relaxation_time_1e10_W_per_m_K2_s": {"300 K": 8.6, "600 K": 9.3, "900 K": 7.8}, "doping_at_that_power_factor_per_cm3": {"300 K": 3e+20, "600 K": 5e+20, "900 K": 7e+20}, "seebeck_coefficient_at_that_power_factor_microvolt_per_K": {"300 K": -184, "600 K": -197, "900 K": -201}, "gap_of_these_bands_eV": 2.18}, "structure": {"cell": {"a": 6.711, "b": 5.449, "c": 10.74, "beta": 113.7}, "sites": [["Sr", "4e", 0.2876, 0.2247, 0.2051], ["Sr", "4e", 0.2876, 0.7339, 0.4397], ["Cu", "4e", 0.0006, 0.2437, 0.3831], ["O", "2a", 0, 0, 0], ["O", "4e", 0.0007, 0.5066, 0.7749], ["O", "4e", 0.3081, 0.7277, 0.1892], ["O", "4e", 0.3092, 0.2361, 0.4646]], "relaxed_in": "r²SCAN", "starting_structure": "a calculated one from the Materials Project"}, "ground_state": {"method": "r²SCAN", "program": "dft", "energy_above_hull_meV_per_atom": 0, "magnetic_order": "none"}, "notes_on_the_results": {"notes": ["The bands are r²SCAN's, corrected by a fit to HSE06's own levels at 48 k-points. Near the edges the fit misses a point that is left out of it by about 16 meV, on average.", "The bands have a gap of 2.18 eV, against a gap of 1.08 eV in r²SCAN with spin–orbit coupling.", "Within 0.3 eV of their bottom, the conduction bands have minima at a point near k = (0.03, 0.35, −0.14) (2 valleys) and at Γ (one valley, 0.15 eV higher). Here k is in the reciprocal axes of the conventional cell. Near the valence band's top the fit misses one of HSE06's own levels by 59 meV. Valleys with a barrier of under 15 meV between them count as one."]}, "run_times": {"this_property": ["r²SCAN+SOC single point with band energies, 8 runs (26 atoms, 36 k-points): from 22 s (bands at 6 k-points) to 79 s (bands at 38 k-points) on 16 vCPUs (AMD EPYC), summing to 7.2 min.", "Gaussian-process model of a hybrid's correction to the bands, 4 runs: 1 to 3 s each on 4 vCPUs (Intel Xeon), summing to 9 s.", "HSE06+SOC single point with band energies, 7 runs (26 atoms, 12 k-points, bands at 6 k-points, light settings): 82 s to 2.2 min each on 32 vCPUs, summing to 12 min.", "BoltzTraP2, band interpolation and Boltzmann transport (26 atoms, 22 bands, 214 irreducible k-points): 6 s on 4 vCPUs (Intel Xeon).", "BoltzTraP2, band interpolation and search for valleys (26 atoms, 22 bands, 214 irreducible k-points): 3 s on 4 vCPUs (Intel Xeon).", "Together these used 8.2 vCPU-hours."]}}